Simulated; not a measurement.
{"formula": "K2FeF5", "space_group": "C2/m", "property": "magnetocrystalline anisotropy and orbital moments", "method": {"name": "r²SCAN with spin–orbit coupling, in the projected form, by second variation", "program": "dft", "known_error": "On insulators with first-row d³ or high-spin d⁵ ions in our tests, it missed the measured anisotropy by up to 0.35 meV per magnetic atom. On eight of those in the DFT code, second variation missed by up to 0.13 meV, which was half of that crystal's measured value, and gave the wrong sign for one with a tiny anisotropy. r²SCAN has no unique form for spins that can tilt. On 60 random magnets with small cells, in the DFT code but with older PAW data and coarser k-meshes, the spin–orbit part in its multicollinear form, which we trust less, differed from the projected form's by a median of 21%, and had the other sign for 6. In the projected form, second variation came within 10% of self-consistent runs for 56 of the 58 of those that had both."}, "notes": ["The anisotropy is for 0 K, and includes the dipolar energy. We haven't tested the orbital moments against measurements.", "An element's sites are numbered as they come in the structure.", "The remaining notes are on the crystal's structure and ground state.", "In our tests on five chlorides and bromides, the gap in r²SCAN with a U was up to 1.5 eV too narrow. We have tested no fluoride, whose gap may be several eV too narrow.", "r²SCAN+U can choose the wrong magnetic order, or give one to a crystal that really has none."], "caution": "Some of these results are doubtful; see the notes after them.", "structure": {"cell": {"a": 13.051, "b": 5.716, "c": 7.259, "beta": 118.4}, "sites": [["K", "4i", 0.0276, 0, 0.7542], ["K", "4i", 0.3329, 0, 0.7282], ["Fe", "4i", 0.313, 0, 0.2224], ["F", "4e", 0.25, 0.25, 0], ["F", "4i", 0.1576, 0, 0.1937], ["F", "4i", 0.4438, 0, 0.1708], ["F", "8j", 0.1357, 0.2579, 0.5748]], "relaxed_in": "r²SCAN+U (U = 2.5 eV on Fe)", "starting_structure": "a measured one from the Crystallography Open Database"}, "values": {"anisotropy_constant_MJ_per_m3": 0.0053, "anisotropy_energy_meV_per_magnetic_atom": 0.0039, "easy_axis": "b", "hard_axis": "[0.29 0 1]", "direction_is_clear_of_the_known_error": false, "orbital_moments_μB": {"spins along b": {"Fe": 0.012}, "spins along [1 0 −0.11]": {"Fe": 0.012}}}, "ground_state": {"method": "r²SCAN+U", "program": "dft", "energy_above_hull_meV_per_atom": 0, "magnetic_order": "antiferromagnetic"}, "notes_on_the_results": {"notes": ["In the calculated order, spins are opposed in all of the Fe–Fe pairs at 4.03 Å and in all at 4.62 Å. The real crystal's pattern can be another.", "Spin–orbit coupling is added to the collinear state by second variation. In r²SCAN the spin moments within atomic spheres are Fe ±3.96, F2 ±0.11, F3 ±0.12, F4 ±0.13 μB. This calculation leaves out the U, so its moments and gap differ from the ground state's. Without spin–orbit coupling, and on a rough k-mesh, the gap is about 2.9 eV.", "The easiest direction comes out as b. Spins along [1 0 −0.11] cost 0.0039 meV per magnetic atom more, and along [0.29 0 1], the hardest, 0.0310. The barrier between the first two is K = 0.0053 MJ/m³. K is less than semilocal functionals usually miss by in an insulator, so which direction is easier isn't settled.", "In meV per magnetic atom, the energy along [1 0 −0.11] less that along b is made of +0.0165 from spin–orbit coupling in second variation and −0.0126 from the dipolar fields between the atoms (without a sample's shape). Half the change in each element's spin–orbit energy is K −0.0004, Fe +0.0071, F +0.0088. That splits what two elements cause together equally between them, and would add up to the first part if second order were exact.", "Orbital moments are means over a site's atoms, projected on orthogonalised (Löwdin) atomic orbitals, in second variation, and positive where parallel to the atom's spin.", "The dipolar part is summed over the spin density of the run without spin–orbit coupling. It leaves out each atom's field on itself, taking an atom to be all the points that lie nearest to it. With touching spheres as the atoms, it would be −0.0116 meV per magnetic atom, in place of −0.0126.", "In its projected form, r²SCAN sees the spin density only along the direction that is being tested, so a tilt of the spins away from that direction has no exchange field.", "The finest k-mesh has 384 points, with a smearing of 0.05 eV. The directions are compared by their free energies at that smearing. The PAW data and the cutoff, of 627 eV, are the defaults of the DFT code."]}, "run_times": {"this_property": ["r²SCAN single point (16 atoms, 48 k-points, spin-polarised): 37 s on 4 vCPUs (Intel Xeon).", "NumPy and SciPy, dipolar sum over the spin density: 17 s on 4 vCPUs (Intel Xeon).", "r²SCAN single point with force-theorem magnetic anisotropy, continued from the converged state (16 atoms, 48 k-points, 384-point k-mesh for the non-self-consistent bands, spin-polarised): 6.5 min on 4 vCPUs (Intel Xeon).", "Together these used 30 vCPU-minutes."]}}